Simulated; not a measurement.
{"formula": "GeP2", "space_group": "Pbam", "property": "surface energy and band edges", "of": {"face": "(0 1 0)", "termination": "P, with P at 0.80 Å and P at 0.92 Å beneath it as cut"}, "method": {"name": "r²SCAN+rVV10 on a slab, with HSE06 for the band edges that are marked so", "program": "dft", "known_error": "In our tests on ten faces, ionisation energies were on average 0.4 eV off in HSE06 and 0.8 in r²SCAN, and up to 1.1 and 1.7 too low (MgO), and seven faces' affinities 0.3 and 0.4 eV off on average, and up to 0.9 and 1.2; the surface energy is untested."}, "notes": ["Layers, chains or molecules can stay where the learned potential left them, with forces under the limit, so the outer atoms' moves are unsure.", "The cut breaks no bond between nearest neighbours.", "The slab is bare and stoichiometric. A learned potential (PET-OMat) chose its cut and starting positions, from which r²SCAN+rVV10 relaxed it, with its middle held. A reconstruction may have been missed.", "The remaining notes are on the crystal's structure and ground state.", "The gap in r²SCAN+rVV10 is typically 20 to 30% too narrow, by our tests."], "caution": "The crystal's structure or ground state is in some doubt; see the notes after the results.", "values": {"surface_energy_J_per_m2": 0.18, "cleavage_energy_meV_per_A2": 22.2, "ionisation_energy_eV": 5.48, "electron_affinity_eV": 4.3, "ionisation_energy_hse06_eV": 5.69, "electron_affinity_hse06_eV": 4.05, "gap_at_face_eV": 1.19, "tensile_surface_stress_averaged_over_directions_N_per_m": -0.1, "outer_atoms_move_out_from_slab_middle_A": {"P": -0.06}}, "structure": {"cell": {"a": 10.056, "b": 14.477, "c": 3.504}, "sites": [["Ge", "4g", 0.0849, 0.1429, 0], ["Ge", "4h", 0.1978, 0.7686, 0.5], ["P", "4g", 0.1561, 0.2957, 0], ["P", "4g", 0.2242, 0.5486, 0], ["P", "4h", 0.0542, 0.8959, 0.5], ["P", "4h", 0.1123, 0.6121, 0.5]], "relaxed_in": "r²SCAN+rVV10", "starting_structure": "a guess, made by putting other elements into another crystal's structure, and relaxing or resizing it with learned potentials", "slab": {"atoms": 48, "thickness_A": 29.0, "surface_cell": {"a": 3.5, "b": 10.06, "gamma": 90.0}}}, "ground_state": {"method": "r²SCAN+rVV10", "program": "dft", "energy_above_hull_meV_per_atom": 3, "magnetic_order": "none"}, "notes_on_the_results": {"notes": ["The remaining notes are on the crystal's structure and ground state.", "Learned potentials relaxed some other structures of this formula and put them higher, and DFT didn't calculate them, so one may still be lower."]}, "run_times": {"this_property": ["The learned potential PET-OMat, first guess at the structure, which DFT may not use (24 atoms): 23 s on 4 vCPUs (Intel Xeon).", "The learned potential PET-OMat, screening and relaxations of candidate slabs, 2 runs: 5.0 min (at most 200 atoms, 1 face) and 7.0 min (at most 128 atoms, 12 faces) on 16 vCPUs (AMD EPYC).", "r²SCAN+rVV10 relaxation in a fixed cell, 2 runs (10 k-points, cell with vacuum, 5 steps): 12 s (48 atoms) and 14 s (24 atoms) on 16 vCPUs (AMD EPYC).", "r²SCAN+rVV10 single point, 3 runs (24 atoms): from 14 s (8 k-points, cell with vacuum) to 20 s (24 k-points) on 4 vCPUs (AMD EPYC), summing to 52 s.", "r²SCAN+rVV10 single point (48 atoms, 12 k-points, cell with vacuum): 21 s on 16 vCPUs (AMD EPYC).", "r²SCAN+rVV10 single point with band energies (48 atoms, 12 k-points, bands at 23 k-points, cell with vacuum): 21 s on 16 vCPUs (AMD EPYC).", "r²SCAN+rVV10 single point with band energies, 2 runs (24 atoms, bands at 1 k-point): 16 s (32 k-points) and 16 s (12 k-points) on 4 vCPUs (AMD EPYC).", "HSE06 single point with band energies (24 atoms, 32 k-points, bands at 3 k-points): 34 s on 32 vCPUs (AMD EPYC).", "HSE06 single point (24 atoms, 8 k-points, cell with vacuum): 27 s on 16 vCPUs (AMD EPYC).", "Together these used 4.0 vCPU-hours."]}}